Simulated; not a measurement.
{"formula": "Hf6Al2N", "space_group": "Fm-3m", "property": "Bader charges", "method": {"name": "r²SCAN, with Bader's analysis of the density", "program": "our DFT code", "known_error": "In our tests on over 100 crystals, our DFT code's and VASP's mean charges of an element differed by 0.01 e in the median, and by about 0.3 e at most, in perchlorates, where our DFT code's match a calculation with all the electrons."}, "notes": ["A Bader charge is not an oxidation state: in a salt it's usually smaller, and in an alloy it also counts how the atoms share the space.", "Our own script averages the atoms' charges, and gives any maximum of the density on a bond between two like atoms of a non-metal or metalloid to those atoms.", "Electrons between the atoms, as in an electride, count as an atom's unless the density has a maximum there.", "The values leave out spin–orbit coupling."], "structure": {"cell": {"a": 8.74}, "sites": [["Hf", "24e", 0.2551, 0, 0], ["Al", "8c", 0.25, 0.25, 0.25], ["N", "4a", 0, 0, 0]], "relaxed_in": "r²SCAN", "starting_structure": "a calculated one from the Alexandria database"}, "values": {"mean_charges_e": {"Hf": 0.66, "Al": -0.95, "N": -2.07}, "mean_basin_volumes_Å3": {"Hf": 18.4, "Al": 22.3, "N": 11.8}}, "ground_state": {"method": "r²SCAN", "program": "our DFT code", "energy_above_hull_meV_per_atom": 108, "magnetic_order": "none"}, "run_times": {"this_property": ["Our DFT code, r²SCAN single point with Bader charges (9 atoms, 8×8×8 k-mesh): 20 s on 4 vCPUs (AMD EPYC)."]}}